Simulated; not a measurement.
{"formula": "MgB2H6", "space_group": "P1", "property": "spin–orbit splittings at the band edges", "method": {"name": "r²SCAN with spin–orbit coupling", "program": "dft", "known_error": "In our tests on 11 semiconductors with no atom heavier than tellurium, r²SCAN's split-off energies were typically 5% under the measured ones (in Carrier and Wei, arXiv:cond-mat/0403409), while its gaps are usually too narrow, and its spin splittings have had only one test against measurement (Sakano et al., arXiv:1205.3005)."}, "notes": ["The bands, and so the gap, were made self-consistent with spin–orbit coupling, with no atom moved.", "Coordinates of k are in the reciprocal axes of the conventional cell.", "The remaining notes are on the crystal's structure and ground state.", "The gap in r²SCAN is typically 20 to 30% too narrow, by our tests."], "caution": "The crystal's structure or ground state is in some doubt; see the notes after the results.", "values": {"r²SCAN_gap_without_the_coupling_eV": 6.07, "r²SCAN_gap_with_the_coupling_eV": 6.07, "valence_top_at": "zone-boundary point k = (−0.5, 0.5, 0.5)", "conduction_bottom_at": "near k = (−0.04, 0.21, 0.25)", "valence_spin_splitting_meV": 0, "valence_spin_splitting_coefficient_α_eV_Å": "under 0.05", "conduction_spin_splitting_meV": 0}, "structure": {"cell": {"a": 7.566, "b": 7.892, "c": 8.718, "alpha": 91.42, "beta": 95.51, "gamma": 91.23}, "sites": [["Mg", "1a", 0, 0, 0], ["Mg", "1a", 0.0203, 0.4896, 0.7287], ["Mg", "1a", 0.5315, 0.806, 0.8695], ["Mg", "1a", 0.8503, 0.9618, 0.5017], ["B", "1a", 0.2312, 0.8456, 0.907], ["B", "1a", 0.2742, 0.6323, 0.8597], ["B", "1a", 0.6374, 0.8199, 0.6213], ["B", "1a", 0.7335, 0.8776, 0.0742], ["B", "1a", 0.8292, 0.6958, 0.634], ["B", "1a", 0.8647, 0.9687, 0.2332], ["B", "1a", 0.9514, 0.2326, 0.8376], ["B", "1a", 0.9775, 0.2065, 0.639], ["H", "1a", 0.0608, 0.0769, 0.6185], ["H", "1a", 0.0597, 0.3121, 0.5686], ["H", "1a", 0.0915, 0.2144, 0.9209], ["H", "1a", 0.0927, 0.8766, 0.8301], ["H", "1a", 0.1785, 0.5411, 0.9292], ["H", "1a", 0.2192, 0.8648, 0.0473], ["H", "1a", 0.2489, 0.6065, 0.7179], ["H", "1a", 0.3303, 0.9632, 0.8743], ["H", "1a", 0.423, 0.5729, 0.891], ["H", "1a", 0.5094, 0.7307, 0.6426], ["H", "1a", 0.5899, 0.885, 0.498], ["H", "1a", 0.636, 0.7652, 0.1137], ["H", "1a", 0.644, 0.9893, 0.0107], ["H", "1a", 0.651, 0.9426, 0.7138], ["H", "1a", 0.7648, 0.0572, 0.3014], ["H", "1a", 0.8133, 0.8091, 0.9715], ["H", "1a", 0.805, 0.5606, 0.5621], ["H", "1a", 0.8284, 0.2015, 0.567], ["H", "1a", 0.8354, 0.1306, 0.8642], ["H", "1a", 0.8625, 0.6707, 0.7726], ["H", "1a", 0.8926, 0.3657, 0.8867], ["H", "1a", 0.9353, 0.8577, 0.3137], ["H", "1a", 0.9714, 0.7557, 0.596], ["H", "1a", 0.9892, 0.07, 0.2159]], "relaxed_in": "r²SCAN", "starting_structure": "a calculated one from the Materials Project"}, "ground_state": {"method": "r²SCAN", "program": "dft", "energy_above_hull_meV_per_atom": 44, "magnetic_order": "none"}, "notes_on_the_results": {"notes": ["Without the coupling, neither edge is a threefold level that lies clear of the other bands, so no split-off energy is given.", "Spins at the valence edge: the band's two branches lie within 1 meV of each other. Near the zone-boundary point k = (−0.5, 0.5, 0.5) they have no splitting that is linear in k, or one with a coefficient under 0.05 eV Å.", "Spins at the conduction edge: the band's two branches lie within 1 meV of each other. The edge is a valley away from the k-points at which time reversal makes them meet, so it has no linear coefficient.", "The remaining notes are on the crystal's structure and ground state.", "Another structure of this formula, one from the Materials Project in space group P2_1/c, lies 5 meV per atom below the crystal."]}, "run_times": {"this_property": ["r²SCAN+SOC single point with band energies (36 atoms, 3×3×3 k-mesh, with a search for the band edges over many further k-points): 2.2 min on 16 vCPUs (Intel Xeon)."]}}